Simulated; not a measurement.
{"material": "amorphous Zr₆₆Si₁₅Al₁₀Ti₉ oxide", "nominal_atomic_percent": {"Al": 3.39, "O": 66.1, "Si": 5.08, "Ti": 3.05, "Zr": 22.37}, "how_its_cells_were_made": "The learned potential PET-MAD-S 1.6 cooled 6 melts of about 101 atoms (starting temperature 3300 to 4100 K) at 73 to 90 K/ps, with its pressure corrected to DFT's, to 45% of their starting temperature, and then to 300 K in a few ps. VASP, in r²SCAN+rVV10 without spin, then relaxed each glass's atoms and volume at 0 K. Springs kept the hot anions from pairing. So fast a quench leaves more disorder than a real glass has, and the composition may really crystallise or unmix.", "cell": "Number 1 of 6. One cell's values scatter about the glass's.", "atoms_in_the_cell": {"Al": 4, "O": 66, "Si": 5, "Ti": 3, "Zr": 22}, "structure": {"method": "A learned potential's quench, last relaxed in r²SCAN+rVV10 by our DFT code.", "cubic_cell_side_angstrom": 10.649, "positions_angstrom": {"Al": [[2.0, 3.49, 7.99], [7.47, 9.06, 0.8], [7.86, 3.45, 4.53], [8.0, 10.28, 7.7]], "O": [[7.26, 8.42, 2.5], [1.16, 4.3, 0.91], [6.13, 5.53, 6.07], [6.78, 2.99, 5.9], [6.48, 10.51, 1.1], [8.4, 0.4, 2.92], [5.46, 7.03, 8.4], [9.55, 3.91, 10.65], [1.92, 2.22, 3.95], [9.3, 1.11, 7.86], [2.93, 4.53, 6.69], [9.03, 4.63, 3.92], [3.64, 8.55, 6.57], [0.94, 10.62, 10.0], [7.83, 10.21, 9.48], [9.17, 2.49, 5.37], [0.99, 4.8, 8.64], [9.05, 7.15, 6.46], [1.75, 7.98, 10.54], [4.74, 0.27, 6.49], [3.97, 3.98, 0.87], [7.68, 5.09, 1.12], [4.45, 2.41, 5.65], [0.35, 0.41, 2.06], [3.08, 10.35, 4.36], [7.29, 2.73, 8.92], [0.29, 4.83, 6.0], [7.97, 6.02, 8.46], [6.93, 1.01, 7.18], [2.13, 8.64, 2.67], [7.11, 7.76, 10.38], [4.18, 1.45, 2.62], [6.62, 9.07, 7.44], [5.73, 4.69, 9.92], [1.37, 7.51, 4.75], [1.43, 2.3, 6.71], [9.14, 3.95, 7.85], [8.76, 9.85, 6.15], [1.35, 4.99, 3.68], [4.56, 8.64, 9.99], [10.32, 9.27, 8.15], [6.43, 0.68, 4.57], [1.19, 2.25, 9.22], [9.26, 9.38, 0.98], [10.49, 6.61, 1.8], [4.25, 4.23, 3.36], [9.77, 8.75, 4.1], [9.08, 1.31, 0.56], [3.53, 3.12, 9.05], [10.41, 3.01, 2.52], [3.53, 6.27, 4.98], [1.02, 7.05, 7.1], [1.03, 10.35, 6.12], [4.69, 8.18, 3.05], [3.25, 5.68, 9.63], [2.73, 0.26, 8.05], [3.21, 10.24, 0.87], [6.28, 2.52, 0.87], [6.62, 8.05, 4.88], [2.18, 1.97, 1.09], [6.76, 3.21, 3.21], [4.91, 0.58, 9.38], [10.3, 6.82, 9.58], [2.55, 6.3, 1.73], [5.03, 6.67, 0.76], [6.21, 5.96, 3.24]], "Si": [[5.61, 7.33, 10.0], [6.19, 7.54, 3.36], [4.14, 4.37, 9.93], [9.45, 0.22, 1.71], [5.85, 1.43, 5.94]], "Ti": [[1.26, 6.86, 2.88], [8.29, 2.5, 7.21], [1.81, 5.9, 5.91]], "Zr": [[0.2, 2.36, 0.44], [10.52, 8.62, 5.99], [0.22, 3.31, 4.59], [2.99, 1.01, 9.97], [10.61, 8.8, 10.07], [3.48, 8.13, 1.09], [4.61, 4.54, 5.37], [2.58, 3.66, 2.4], [6.72, 1.12, 10.05], [5.8, 4.57, 1.79], [2.86, 0.97, 5.92], [6.98, 7.05, 6.95], [6.11, 1.31, 2.55], [4.71, 9.42, 7.97], [1.38, 5.89, 10.33], [9.99, 5.82, 7.74], [3.33, 8.32, 4.65], [7.8, 4.48, 9.71], [2.38, 0.35, 2.55], [8.03, 9.58, 4.32], [9.53, 4.81, 1.95], [0.58, 0.55, 7.97]]}}, "density": {"method": "The volume that VASP's r²SCAN+rVV10 gave after the learned potential's quench.", "known_error": "It was 4% from the measured density (root mean square) in 45 oxide glasses and dense films.", "g_per_cm3": 4.75}, "thermal_conductivity": {"method": "Calculated by the harmonic theory of Allen and Feldman, in r²SCAN+rVV10 without spin, by our plane-wave PAW DFT code. That relaxed the cell's atoms again at its volume, to 0.003 eV/Å, and found its force constants by perturbation theory, at 500 eV and Γ. They were interpolated to 4×4×4 wavevectors, with the long-ranged forces of the Born charges. A mode's diffusivity sums its couplings to the others by the heat flux, and we gave that sum's delta function a Gaussian's standard deviation of 1.3 meV, which is four spacings of the lower half of the modes. The modes have Bose–Einstein statistics, and the structure is frozen at every temperature. Anharmonicity, the long free paths of sound waves, any electrons' heat and a film's interfaces are left out.", "known_error": "It usually reads low, and it failed its check on films. For about 55 bulk oxide glasses at room temperature, it gave a median 0.8 of the measured value, and 0.65 to 1.1 for eight in ten. About a quarter of those were measured as diffusivities, which we multiplied by our own heat capacities. For 19 oxide and nitride films the median was 0.8 too, but that range was 0.5 to 1.6, and it predicted the changes between one laboratory's films no better than assuming none. In–Zn and In–Ga–Zn oxides read 0.45 to 0.75, and no oxide of Hf or Zr could be checked. Other temperatures are nearly unchecked, and the cold values can be much lower still, as Si₃N₄'s was at 100 K.", "cautions": ["Some of these results are doubtful; see the notes after them."], "at_300_k_w_per_m_k": 1.0, "along_x_y_and_z_at_300_k_w_per_m_k": [1.0, 0.921, 1.09], "by_temperature_w_per_m_k": {"100 K": 0.479, "150 K": 0.681, "200 K": 0.826, "250 K": 0.93, "300 K": 1.0, "400 K": 1.1, "500 K": 1.15, "600 K": 1.18}, "notes_on_the_results": {"cautions": ["In this cell, some interpolated modes away from Γ are imaginary, and are left out."]}}, "dielectric_response": {"method": "Perturbation theory in r²SCAN+rVV10 by our DFT code, on a shifted 2×2×2 mesh, with the ions' part from the harmonic modes at Γ. One soft mode can dominate that part in a cell.", "known_error": "These weren't themselves checked against measurements. In 356 oxide cells both constants were a median 2% above those of a method in VASP, whose static constant erred by about 25% against measured oxides. That one was 1.6 to 1.8 times too high for five of nine films with much La or Zr, and only 0.4 to 0.6 of the four highest measured constants, those of Nb₂O₅, SrTa₂O₆, LaLuO₃ and a bismuth borate.", "electronic_dielectric_constant": 4.21, "static_dielectric_constant": 18.6, "mean_born_charges_e": {"Al": 3.12, "O": -2.35, "Si": 3.57, "Ti": 4.46, "Zr": 5.05}}, "run_times": ["r²SCAN+rVV10 relaxation, perturbation theory with a field and Allen–Feldman sums in our DFT code (100 atoms): 600 s on 16 vCPUs (AMD EPYC)."]}